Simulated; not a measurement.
{"formula": "Ca3LaP3", "space_group": "P2_13", "property": "refractive index and optical absorption", "method": {"name": "r²SCAN by independent particles, moved to HSE06's gap, without excitons, local fields, phonons or spin–orbit coupling", "program": "dft", "known_error": "In our tests on 54 crystals with direct gaps over 1.2 eV, it missed the refractive index measured below the gap by 3% on average, while Abbe numbers were about a quarter too high, and absorption near the edge was often only half the measured."}, "notes": ["r²SCAN misplaces the f levels of La, so the transitions from or to them are unreliable.", "The onsets share the error of HSE06's gap. In our tests on 150 semiconductors to which it gave 1 to 4 eV, HSE06 missed the measured gap by 0.3 eV on average, and was up to about 1 eV too narrow in ionic ones.", "The remaining notes are on the crystal's structure and ground state.", "The gap in r²SCAN is typically 20 to 30% too narrow, by our tests."], "caution": "Some of these results are doubtful; see the notes after them.", "values": {"refractive_index_at_long_wavelengths": 3.01, "electronic_permittivity": 9.04, "refractive_index_at_589_nm": 3.78, "abbe_number": null, "onset_of_direct_absorption_at_1_per_μm_eV": 1.9, "onset_above_band_gap_eV": 0.02, "onset_of_direct_absorption_at_10_per_μm_eV": 2.32, "direct_absorption_at_589_nm_per_μm": 5.9, "efficiency_of_an_ideal_solar_cell_0.5_μm_thick_by_direct_absorption_percent": 24.4}, "structure": {"cell": {"a": 8.844}, "sites": [["Ca", "4a", 0.0648, 0.0648, 0.0648], ["Ca", "4a", 0.5688, 0.5688, 0.5688], ["Ca", "4a", 0.8123, 0.8123, 0.8123], ["La", "4a", 0.3151, 0.3151, 0.3151], ["P", "12b", 0.0002, 0.2501, 0.3761]], "relaxed_in": "r²SCAN", "starting_structure": "a calculated one from the Alexandria database"}, "ground_state": {"method": "r²SCAN", "program": "dft", "energy_above_hull_meV_per_atom": 0, "magnetic_order": "none"}, "notes_on_the_results": {"notes": ["Every transition is moved up by 0.33 eV, which makes the least direct gap 1.89 eV, as in HSE06. That is also its band gap, to within 0.02 eV.", "The transition across r²SCAN's least direct gap, at Γ, is allowed: its Kane energy 2|p|²/m is 2.05 eV, as a mean over polarisations. Several states lie at each end, and the Kane energy is summed over those at one end.", "Up to 9 eV, the mean ε₂, smoothed, has peaks of 13 at 3.1 eV and 8.6 at 5.3 eV.", "Light of 589 nm lies above the direct gap, so the index there is the real part of a complex one, which we haven't tested and which can change fast with the wavelength. The index rises by 0.5777 from 656 to 486 nm, for an Abbe number of 4.8, which doesn't count, since the crystal absorbs at or near those wavelengths.", "Sunlight (AM1.5G) offers 17.3 mA/cm² above the band gap of 1.89 eV, of which a film 500 nm thick on a mirror, with no reflection at its front, absorbs 16.7. With only the radiative loss of a perfect absorber with that gap, a film's efficiency would be 24.4%."]}, "run_times": {"this_property": ["HSE06 single point with band energies, 2 runs (28 atoms, 3×3×3 k-mesh): 67 s (bands at 3 k-points) and 70 s (bands at 1 k-point) on 16 vCPUs (AMD EPYC).", "r²SCAN single point with independent-particle optics (28 atoms, 32 k-points, 234 empty bands): 13 min on 16 vCPUs (AMD EPYC).", "r²SCAN single point with independent-particle optics (28 atoms, 32 k-points, 1 k-point for the optics, 157 empty bands): 54 s on 4 vCPUs (AMD EPYC).", "Together these used 4.1 vCPU-hours."]}}